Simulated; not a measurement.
{"formula": "LiCu3TiS4", "space_group": "P-43m", "property": "the gap and the moments in HISS, a hybrid with two range separations", "method": {"name": "a middle-range hybrid, starting from the crystal as relaxed in r²SCAN", "program": "dft", "run_in": "HISS", "in_general": "HISS has exact exchange only at middle range (Lucero et al., 2012). Spin–orbit coupling and zero-point motion are left out. Allowing for those, in our tests it usually beat HSE06 in main-group semiconductors above 1.5 eV (tetrahedral ones mostly within 0.3), copper and silver halides, and wide-gap ionic crystals, though there it stays too narrow. Narrower gaps were too wide, and transition-metal oxides' by up to 3 eV. The DFT code gives the levels and the moments, and our own scripts find the band edges among them.", "caveats": ["The authors of HISS fitted its three parameters partly to the band gaps of a small set of solids, and this crystal may have been among them."]}, "notes": ["The DFT code calculated the crystal as relaxed in r²SCAN, with no atom moved, in HISS, which has exact exchange only at middle range, on PBE: at most 36%, where two electrons are 0.8 Å apart, and none where they meet or are far apart."], "structure": {"cell": {"a": 5.475}, "sites": [["Li", "1a", 0, 0, 0], ["Cu", "3c", 0, 0.5, 0.5], ["Ti", "1b", 0.5, 0.5, 0.5], ["S", "4e", 0.2603, 0.2603, 0.2603]], "relaxed_in": "r²SCAN", "starting_structure": "a calculated one, made by putting other elements into a structure from the Materials Project or the Crystallography Open Database and relaxing it with the learned potential PET-OMat"}, "values": {"band_gap_by_HISS_in_eV": 2.91, "excess_of_the_least_direct_gap_over_the_band_gap_by_HISS_in_eV": 0.47}, "notes_on_the_results": {"notes": ["Band gap (HISS): 2.91 eV, indirect, from R to X. The least direct gap is 3.37 eV, at a point near k = (0.5, 0.5, 0.29). r²SCAN's own gap is 1.72 eV, and its least direct gap is 2.12 eV. Here k is in the reciprocal axes of the conventional cell."]}, "run_times": {"this_calculation": ["HISS single point with band energies (9 atoms, 54 k-points, bands at 5 k-points): 30 s on 16 vCPUs (AMD EPYC)."]}}